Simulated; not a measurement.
{"formula": "TiAgAuZn", "space_group": "F-43m", "property": "plasma frequency and Fermi velocity", "method": {"name": "r²SCAN", "program": "The DFT code and BoltzTraP2 26.3.1", "known_error": "In our tests on 28 metals, its plasma frequencies missed the measured ones by 13% in the median and were mostly too high, most of all in the magnets Fe and FeSn, at 1.7 and 2.6 times the measured."}, "notes": ["BoltzTraP2 interpolated the bands from 120 irreducible k-points. The sums over the Fermi surface are at 300 K, without spin–orbit coupling. The plasma frequency is Drude's, unscreened. All electrons are taken to have one mean free path λ, which isn't calculated. Correlations that make electrons heavier are left out."], "structure": {"cell": {"a": 6.359}, "sites": [["Ti", "4a", 0, 0, 0], ["Ag", "4c", 0.25, 0.25, 0.25], ["Au", "4d", 0.75, 0.75, 0.75], ["Zn", "4b", 0.5, 0.5, 0.5]], "relaxed_in": "r²SCAN", "starting_structure": "a calculated one from the Alexandria database"}, "values": {"plasma_frequency_eV": 3.77, "rms_fermi_velocity_1e5_m_per_s": 4.38, "resistivity_times_mean_free_path_1e-16_ohm_m2": 15.6}, "ground_state": {"method": "r²SCAN", "program": "dft", "energy_above_hull_meV_per_atom": 88, "magnetic_order": "none"}, "notes_on_the_results": {"notes": ["On their own k-mesh, these sums have 0.46 states per eV and atom at the Fermi level."]}, "run_times": {"this_property": ["r²SCAN single point with band energies, 3 runs (4 atoms, 9×9×9 k-mesh): from 9 s (bands at 56 k-points) to 29 s (bands at 320 k-points) on 4 vCPUs (Intel Xeon), summing to 60 s.", "BoltzTraP2, band interpolation and Boltzmann transport, 2 runs (4 atoms, 3 bands): 5 s (56 irreducible k-points) and 5 s (120 irreducible k-points) on 4 vCPUs (AMD EPYC).", "Together these used 4.7 vCPU-minutes."]}}